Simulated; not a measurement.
{"series": "The Ni–Ta system: Hall coefficients", "what_changes": "the structure, and the share of Ta where the formulas differ", "about": "These values are gathered from the members' own records, and the series may have further members that aren't given here. A pair of members is compared in the methods that have both. The methods disagree on it if two put it in opposite orders, each by more than any stated margin, and it's otherwise too close to tell if one is within that margin. Signs are counted likewise. A percentage is null where the mean size is within the margin. Agreement between methods doesn't show that they're right.", "quantities": [{"quantity": "the mean weak-field Hall coefficient at 295 K, for equal mean free paths, in 1e-10 m³/C", "methods_and_checks": ["Plane-wave PAW DFT, on perfect crystals at zero pressure, some of which may really be disordered, or stable only at another pressure or temperature. The main method is r²SCAN. Every method takes the main one's 0 K lattice. The transport is semiclassical, and the scattering isn't calculated: all states are assumed to have equal paths. The mean is a third of the Hall tensor's trace, and is negative for electrons. Our Hall coefficients missed their lab check, which was fixed beforehand for equal paths. In 15 nonmagnetic compounds at room temperature, two of them silicides and none an aluminide, the main method's differed from the measured ones by a median 59%, with one sign wrong, and 5 of 14 elements' signs were wrong too. For equal times the compounds' differed by 57%, with no sign wrong. With the phonons' own scattering they differed by 39%, with no sign wrong, in the 14 that gave a value. Most of the measurements are of films or were read off figures, and three doubtful ones were left out. Other studies of three of our worst misses, which we looked for only afterwards, differ from those used by up to tenfold and lie nearer to ours, so these figures may overstate our errors up to twofold."], "members": [{"member": "TaNi3 (I4/mmm)", "r²SCAN": 1.08, "PBEsol": 0.951, "LAK": 1.22, "HSE06": 0.865, "r²SCAN with spin–orbit coupling": 1.01}, {"member": "TaNi3 (P2_1/m)", "note": "In HSE06 the program warned of a possible lower state, with a gap or unpaired spins, though true metals can get that warning too. None was searched for. The mean Hall coefficient's sign depends on the scattering: r²SCAN's for equal paths is the opposite of that for equal times, and so may be wrong. In r²SCAN its bands' parts of the mean Hall coefficient for equal paths nearly cancel, so unequal scattering could change even its sign. In r²SCAN its ρλ differs 2.5-fold between directions, so a polycrystal's Hall coefficient can lie far from this mean.", "r²SCAN": -0.447, "PBEsol": -0.105, "LAK": -1.17, "HSE06": 0.309, "r²SCAN with spin–orbit coupling": -0.392}, {"member": "TaNi3 (Pmmn)", "note": "In HSE06 the program warned of a possible lower state, with a gap or unpaired spins, though true metals can get that warning too. None was searched for. In r²SCAN its ρλ differs 2.5-fold between directions, so a polycrystal's Hall coefficient can lie far from this mean.", "r²SCAN": 1.14, "PBEsol": 1.21, "LAK": 1.04, "HSE06": 0.757, "r²SCAN with spin–orbit coupling": 0.992}, {"member": "TaNi2 (I4/mmm)", "note": "Its lattice has imaginary harmonic phonons at 295 K in r²SCAN and PBEsol, of up to 2.1i meV. Whether the real crystal keeps this structure wasn't calculated. In PBEsol the program warned that its phonons hadn't converged with their meshes.", "r²SCAN": 0.954, "PBEsol": 0.957, "LAK": 1.01, "HSE06": 0.93, "r²SCAN with spin–orbit coupling": 0.933}], "agreement": {"margin": 0.05, "all methods": {"on_each_member's_sign": {"agree": 3, "disagree": 1}, "on_each_pair's_order": {"agree": 3, "disagree": 3}}, "PBEsol against r²SCAN": {"on_each_member's_sign": {"agree": 4, "disagree": 0}, "on_each_pair's_order": {"agree": 5, "disagree": 0, "too_close_to_tell": 1}, "mean_difference": 0.0715, "mean_absolute_difference_as_percent_of_the_mean_size": 15.0, "mean_absolute_difference_in_changes_between_members_as_percent_of_their_mean_size": 30.3}, "LAK against r²SCAN": {"on_each_member's_sign": {"agree": 4, "disagree": 0}, "on_each_pair's_order": {"agree": 4, "disagree": 1, "too_close_to_tell": 1}, "mean_difference": -0.157, "mean_absolute_difference_as_percent_of_the_mean_size": 28.1, "mean_absolute_difference_in_changes_between_members_as_percent_of_their_mean_size": 56.2}, "HSE06 against r²SCAN": {"on_each_member's_sign": {"agree": 3, "disagree": 1}, "on_each_pair's_order": {"agree": 3, "disagree": 3}, "mean_difference": 0.0335, "mean_absolute_difference_as_percent_of_the_mean_size": 38.1, "mean_absolute_difference_in_changes_between_members_as_percent_of_their_mean_size": 73.8}, "r²SCAN with spin–orbit coupling against r²SCAN": {"on_each_member's_sign": {"agree": 4, "disagree": 0}, "on_each_pair's_order": {"agree": 5, "disagree": 0, "too_close_to_tell": 1}, "mean_difference": -0.046, "mean_absolute_difference_as_percent_of_the_mean_size": 8.1, "mean_absolute_difference_in_changes_between_members_as_percent_of_their_mean_size": 13.5}}}, {"quantity": "the mean weak-field Hall coefficient at 295 K, for equal relaxation times, in 1e-10 m³/C", "methods_and_checks": ["Plane-wave PAW DFT, on perfect crystals at zero pressure, some of which may really be disordered, or stable only at another pressure or temperature. The main method is r²SCAN. Every method takes the main one's 0 K lattice. The transport is semiclassical, and the scattering isn't calculated: all states are assumed to have equal times. The mean is a third of the Hall tensor's trace, and is negative for electrons. Our Hall coefficients missed their lab check, which was fixed beforehand for equal paths. In 15 nonmagnetic compounds at room temperature, two of them silicides and none an aluminide, the main method's differed from the measured ones by a median 59%, with one sign wrong, and 5 of 14 elements' signs were wrong too. For equal times the compounds' differed by 57%, with no sign wrong. With the phonons' own scattering they differed by 39%, with no sign wrong, in the 14 that gave a value. Most of the measurements are of films or were read off figures, and three doubtful ones were left out. Other studies of three of our worst misses, which we looked for only afterwards, differ from those used by up to tenfold and lie nearer to ours, so these figures may overstate our errors up to twofold."], "members": [{"member": "TaNi3 (I4/mmm)", "r²SCAN": 2.11, "PBEsol": 1.99, "LAK": 2.32, "HSE06": 1.63, "r²SCAN with spin–orbit coupling": 2.04}, {"member": "TaNi3 (P2_1/m)", "note": "In HSE06 the program warned of a possible lower state, with a gap or unpaired spins, though true metals can get that warning too. None was searched for. The mean Hall coefficient's sign depends on the scattering: r²SCAN's for equal paths is the opposite of that for equal times, and so may be wrong. In r²SCAN its bands' parts of the mean Hall coefficient for equal paths nearly cancel, so unequal scattering could change even its sign. In r²SCAN its ρλ differs 2.5-fold between directions, so a polycrystal's Hall coefficient can lie far from this mean.", "r²SCAN": 4.09, "PBEsol": 4.55, "LAK": 3.13, "HSE06": 4.72, "r²SCAN with spin–orbit coupling": 2.64}, {"member": "TaNi3 (Pmmn)", "note": "In HSE06 the program warned of a possible lower state, with a gap or unpaired spins, though true metals can get that warning too. None was searched for. In r²SCAN its ρλ differs 2.5-fold between directions, so a polycrystal's Hall coefficient can lie far from this mean.", "r²SCAN": 4.16, "PBEsol": 4.21, "LAK": 3.88, "HSE06": 3.0, "r²SCAN with spin–orbit coupling": 4.74}, {"member": "TaNi2 (I4/mmm)", "note": "Its lattice has imaginary harmonic phonons at 295 K in r²SCAN and PBEsol, of up to 2.1i meV. Whether the real crystal keeps this structure wasn't calculated. In PBEsol the program warned that its phonons hadn't converged with their meshes.", "r²SCAN": 2.53, "PBEsol": 2.62, "LAK": 2.47, "HSE06": 2.05, "r²SCAN with spin–orbit coupling": 2.5}], "agreement": {"margin": 0.05, "all methods": {"on_each_member's_sign": {"agree": 4, "disagree": 0}, "on_each_pair's_order": {"agree": 5, "disagree": 1}}, "PBEsol against r²SCAN": {"on_each_member's_sign": {"agree": 4, "disagree": 0}, "on_each_pair's_order": {"agree": 5, "disagree": 1}, "mean_difference": 0.12, "mean_absolute_difference_as_percent_of_the_mean_size": 5.6, "mean_absolute_difference_in_changes_between_members_as_percent_of_their_mean_size": 23.1}, "LAK against r²SCAN": {"on_each_member's_sign": {"agree": 4, "disagree": 0}, "on_each_pair's_order": {"agree": 6, "disagree": 0}, "mean_difference": -0.272, "mean_absolute_difference_as_percent_of_the_mean_size": 11.7, "mean_absolute_difference_in_changes_between_members_as_percent_of_their_mean_size": 48.4}, "HSE06 against r²SCAN": {"on_each_member's_sign": {"agree": 4, "disagree": 0}, "on_each_pair's_order": {"agree": 5, "disagree": 1}, "mean_difference": -0.373, "mean_absolute_difference_as_percent_of_the_mean_size": 21.3, "mean_absolute_difference_in_changes_between_members_as_percent_of_their_mean_size": 69.6}, "r²SCAN with spin–orbit coupling against r²SCAN": {"on_each_member's_sign": {"agree": 4, "disagree": 0}, "on_each_pair's_order": {"agree": 6, "disagree": 0}, "mean_difference": -0.242, "mean_absolute_difference_as_percent_of_the_mean_size": 16.5, "mean_absolute_difference_in_changes_between_members_as_percent_of_their_mean_size": 79.5}}}, {"quantity": "the mean weak-field Hall coefficient at 295 K, for the phonons' own scattering, in 1e-10 m³/C", "methods_and_checks": ["Plane-wave PAW DFT, on perfect crystals at zero pressure, some of which may really be disordered, or stable only at another pressure or temperature. The main method is r²SCAN. The linearised Boltzmann equation was solved at 295 K, at each functional's own 0 K lattice and without spin–orbit coupling, with harmonic phonons and their couplings from density-functional perturbation theory. It leaves out thermal expansion, anharmonicity, defects and all other scattering. The mean is a third of the Hall tensor's trace, and is negative for electrons. Our Hall coefficients missed their lab check, which was fixed beforehand for equal paths. In 15 nonmagnetic compounds at room temperature, two of them silicides and none an aluminide, the main method's differed from the measured ones by a median 59%, with one sign wrong, and 5 of 14 elements' signs were wrong too. For equal times the compounds' differed by 57%, with no sign wrong. With the phonons' own scattering they differed by 39%, with no sign wrong, in the 14 that gave a value. Most of the measurements are of films or were read off figures, and three doubtful ones were left out. Other studies of three of our worst misses, which we looked for only afterwards, differ from those used by up to tenfold and lie nearer to ours, so these figures may overstate our errors up to twofold."], "members": [{"member": "TaNi3 (I4/mmm)", "r²SCAN": 1.77, "PBEsol": 1.7, "RPBE": 1.77}, {"member": "TaNi3 (Pmmn)", "note": "In HSE06 the program warned of a possible lower state, with a gap or unpaired spins, though true metals can get that warning too. None was searched for. In r²SCAN its ρλ differs 2.5-fold between directions, so a polycrystal's Hall coefficient can lie far from this mean.", "r²SCAN": 4.09}, {"member": "TaNi2 (I4/mmm)", "note": "Its lattice has imaginary harmonic phonons at 295 K in r²SCAN and PBEsol, of up to 2.1i meV. Whether the real crystal keeps this structure wasn't calculated. In PBEsol the program warned that its phonons hadn't converged with their meshes. There's no value in r²SCAN and PBEsol.", "RPBE": 3.68}]}, {"quantity": "the transverse magnetoresistance at 295 K, in 10 T and for a path of 10 nm, in %", "methods_and_checks": ["Plane-wave PAW DFT, on perfect crystals at zero pressure, some of which may really be disordered, or stable only at another pressure or temperature. The main method is r²SCAN. Every method takes the main one's 0 K lattice. The transport is semiclassical, and the scattering isn't calculated: all states are assumed to have equal paths. It's a mean over three axes at right angles, and has no lab check."], "members": [{"member": "TaNi3 (I4/mmm)", "r²SCAN": 0.17, "PBEsol": 0.18, "LAK": 0.13, "HSE06": 0.19, "r²SCAN with spin–orbit coupling": 0.17}, {"member": "TaNi3 (P2_1/m)", "note": "In HSE06 the program warned of a possible lower state, with a gap or unpaired spins, though true metals can get that warning too. None was searched for.", "r²SCAN": 1.2, "PBEsol": 1.2, "LAK": 1.1, "HSE06": 1.2, "r²SCAN with spin–orbit coupling": 1.2}, {"member": "TaNi3 (Pmmn)", "note": "In HSE06 the program warned of a possible lower state, with a gap or unpaired spins, though true metals can get that warning too. None was searched for.", "r²SCAN": 0.97, "PBEsol": 1.0, "LAK": 0.89, "HSE06": 0.93, "r²SCAN with spin–orbit coupling": 1.0}, {"member": "TaNi2 (I4/mmm)", "note": "Its lattice has imaginary harmonic phonons at 295 K in r²SCAN and PBEsol, of up to 2.1i meV. Whether the real crystal keeps this structure wasn't calculated. In PBEsol the program warned that its phonons hadn't converged with their meshes.", "r²SCAN": 0.27, "PBEsol": 0.28, "LAK": 0.26, "HSE06": 0.27, "r²SCAN with spin–orbit coupling": 0.27}], "agreement": {"margin": 0.01, "all methods": {"on_each_member's_sign": {"agree": 4, "disagree": 0}, "on_each_pair's_order": {"agree": 6, "disagree": 0}}, "PBEsol against r²SCAN": {"on_each_member's_sign": {"agree": 4, "disagree": 0}, "on_each_pair's_order": {"agree": 6, "disagree": 0}, "mean_difference": 0.0125, "mean_absolute_difference_as_percent_of_the_mean_size": 1.9, "mean_absolute_difference_in_changes_between_members_as_percent_of_their_mean_size": 2.4}, "LAK against r²SCAN": {"on_each_member's_sign": {"agree": 4, "disagree": 0}, "on_each_pair's_order": {"agree": 6, "disagree": 0}, "mean_difference": -0.0575, "mean_absolute_difference_as_percent_of_the_mean_size": 8.8, "mean_absolute_difference_in_changes_between_members_as_percent_of_their_mean_size": 8.2}, "HSE06 against r²SCAN": {"on_each_member's_sign": {"agree": 4, "disagree": 0}, "on_each_pair's_order": {"agree": 6, "disagree": 0}, "mean_difference": -0.005, "mean_absolute_difference_as_percent_of_the_mean_size": 2.3, "mean_absolute_difference_in_changes_between_members_as_percent_of_their_mean_size": 4.7}, "r²SCAN with spin–orbit coupling against r²SCAN": {"on_each_member's_sign": {"agree": 4, "disagree": 0}, "on_each_pair's_order": {"agree": 6, "disagree": 0}, "mean_difference": 0.0075, "mean_absolute_difference_as_percent_of_the_mean_size": 1.1, "mean_absolute_difference_in_changes_between_members_as_percent_of_their_mean_size": 2.4}}}]}